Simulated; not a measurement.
{"series": "Responses to fields and strains: ZrO2 with 2 Ge on cation sites, in a cell of 32 formula units, stress-free", "what_changes": "the dopants' arrangement", "about": "These values are gathered from the members' own records, and the series may have further members that aren't given here. A pair of members is compared in the methods that have both. The methods disagree on it if two put it in opposite orders, each by more than any stated margin, and it's otherwise too close to tell if one is within that margin. Signs are counted likewise. A percentage is null where the mean size is within the margin. Agreement between methods doesn't show that they're right.", "quantities": [{"quantity": "the polar phase's mean static permittivity", "methods_and_checks": ["DFT, for one domain at 0 K, from structures that the learned potential PET-MAD proposed. Each functional has its own relaxations. Against measurements, the static permittivity of stress-free cells in r²SCAN+rVV10 had errors of −31 to +145% (8 values) in HfO2 and its alloys and −11 to +27% (6 values) in ZrO2 and its alloys."], "members": [{"member": "in quasi-random arrangement 1", "r²SCAN+rVV10": 27.0, "r²SCAN": 28.1, "PBEsol": 28.0, "LDA": 25.9, "HSE06": 27.1}, {"member": "in quasi-random arrangement 2", "r²SCAN+rVV10": 26.3, "r²SCAN": 27.2, "PBEsol": 27.4, "LDA": 25.5, "HSE06": 26.2}, {"member": "in quasi-random arrangement 3", "r²SCAN+rVV10": 26.5, "r²SCAN": 27.8, "PBEsol": 27.4, "LDA": 25.5, "HSE06": 26.9}, {"member": "filling adjacent cation planes in turn, normal to the polar phase's b axis", "note": "In r²SCAN the polar cell lies 26% of the way from the pure phase to the tetragonal phase, so its piezoelectric constants can be far from an undistorted one's. In r²SCAN the polar cell would deform if it were wholly free, so its permittivity is only that of a held cell. The polar phase's ions don't respond linearly to fields of ±1 MV/cm in r²SCAN+rVV10, so its linear values may hold only for much smaller ones.", "r²SCAN+rVV10": 28.4, "PBEsol": 28.2, "LDA": 26.9}, {"member": "filling adjacent cation planes in turn, normal to the polar phase's c axis", "r²SCAN+rVV10": 29.0, "r²SCAN": 29.1, "PBEsol": 28.1, "LDA": 26.3, "HSE06": 27.5}]}, {"quantity": "the polar phase's e33, in C/m²", "methods_and_checks": ["DFT, for one domain at 0 K, from structures that the learned potential PET-MAD proposed. Each functional has its own relaxations. Signs are for an axis along the polarisation, as counted from the fluorite structure. This quantity wasn't checked against measurements in HfO2 or ZrO2."], "members": [{"member": "in quasi-random arrangement 1", "r²SCAN+rVV10": -1.89, "r²SCAN": -1.75, "PBEsol": -1.76, "LDA": -1.94, "HSE06": -1.72}, {"member": "in quasi-random arrangement 2", "r²SCAN+rVV10": -1.97, "r²SCAN": -1.83, "PBEsol": -1.85, "LDA": -2.02, "HSE06": -1.79}, {"member": "in quasi-random arrangement 3", "r²SCAN+rVV10": -2.0, "r²SCAN": -1.88, "PBEsol": -1.83, "LDA": -2.02, "HSE06": -1.83}, {"member": "filling adjacent cation planes in turn, normal to the polar phase's b axis", "note": "In r²SCAN the polar cell lies 26% of the way from the pure phase to the tetragonal phase, so its piezoelectric constants can be far from an undistorted one's. In r²SCAN the polar cell would deform if it were wholly free. The polar phase's ions don't respond linearly to fields of ±1 MV/cm in r²SCAN+rVV10, so its linear values may hold only for much smaller ones.", "r²SCAN+rVV10": -2.27, "PBEsol": -1.94, "LDA": -2.25}, {"member": "filling adjacent cation planes in turn, normal to the polar phase's c axis", "r²SCAN+rVV10": -1.83, "r²SCAN": -1.6, "PBEsol": -1.64, "LDA": -1.87, "HSE06": -1.48}], "agreement": {"margin": 0.015, "all methods": {"on_each_member's_sign": {"agree": 5, "disagree": 0}, "on_each_pair's_order": {"agree": 9, "disagree": 1}}, "PBEsol against r²SCAN+rVV10": {"on_each_member's_sign": {"agree": 5, "disagree": 0}, "on_each_pair's_order": {"agree": 9, "disagree": 1}, "mean_difference": 0.188, "mean_absolute_difference_as_percent_of_the_mean_size": 9.4, "mean_absolute_difference_in_changes_between_members_as_percent_of_their_mean_size": 48.5}, "LDA against r²SCAN+rVV10": {"on_each_member's_sign": {"agree": 5, "disagree": 0}, "on_each_pair's_order": {"agree": 9, "disagree": 0, "too_close_to_tell": 1}, "mean_difference": -0.028, "mean_absolute_difference_as_percent_of_the_mean_size": 1.8, "mean_absolute_difference_in_changes_between_members_as_percent_of_their_mean_size": 17.2}, "r²SCAN against r²SCAN+rVV10": {"on_each_member's_sign": {"agree": 4, "disagree": 0}, "on_each_pair's_order": {"agree": 6, "disagree": 0}, "mean_difference": 0.157, "mean_absolute_difference_as_percent_of_the_mean_size": 8.2}, "HSE06 against r²SCAN+rVV10": {"on_each_member's_sign": {"agree": 4, "disagree": 0}, "on_each_pair's_order": {"agree": 6, "disagree": 0}, "mean_difference": 0.217, "mean_absolute_difference_as_percent_of_the_mean_size": 11.3, "mean_absolute_difference_in_changes_between_members_as_percent_of_their_mean_size": 93.2}}}, {"quantity": "the polar phase's d33 with its plane clamped, in pm/V", "methods_and_checks": ["DFT, for one domain at 0 K, from structures that the learned potential PET-MAD proposed. Each functional has its own relaxations. Signs are for an axis along the polarisation, as counted from the fluorite structure. This quantity wasn't checked against measurements in HfO2 or ZrO2."], "members": [{"member": "in quasi-random arrangement 1", "r²SCAN+rVV10": -4.96, "r²SCAN": -4.59, "PBEsol": -4.78, "LDA": -5.09, "HSE06": -4.4}, {"member": "in quasi-random arrangement 2", "r²SCAN+rVV10": -5.24, "r²SCAN": -4.87, "PBEsol": -5.1, "LDA": -5.36, "HSE06": -4.65}, {"member": "in quasi-random arrangement 3", "r²SCAN+rVV10": -5.32, "r²SCAN": -5.07, "PBEsol": -5.03, "LDA": -5.33, "HSE06": -4.89}, {"member": "filling adjacent cation planes in turn, normal to the polar phase's b axis", "note": "In r²SCAN the polar cell lies 26% of the way from the pure phase to the tetragonal phase, so its piezoelectric constants can be far from an undistorted one's. In r²SCAN the polar cell would deform if it were wholly free. The polar phase's ions don't respond linearly to fields of ±1 MV/cm in r²SCAN+rVV10, so its linear values may hold only for much smaller ones.", "r²SCAN+rVV10": -6.5, "PBEsol": -5.49, "LDA": -6.16}, {"member": "filling adjacent cation planes in turn, normal to the polar phase's c axis", "note": "Its own record lists a doubt. The polar phase's softest strain has a modulus of 19 GPa in r²SCAN+rVV10, 33 GPa in r²SCAN, 60 GPa in PBEsol, 71 GPa in LDA and 33 GPa in HSE06, so the constants d that involve it are uncertain.", "r²SCAN+rVV10": -5.15, "r²SCAN": -4.36, "PBEsol": -4.47, "LDA": -4.89, "HSE06": -3.85}], "agreement": {"margin": 0.05, "all methods": {"on_each_member's_sign": {"agree": 5, "disagree": 0}, "on_each_pair's_order": {"agree": 8, "disagree": 2}}, "PBEsol against r²SCAN+rVV10": {"on_each_member's_sign": {"agree": 5, "disagree": 0}, "on_each_pair's_order": {"agree": 8, "disagree": 2}, "mean_difference": 0.46, "mean_absolute_difference_as_percent_of_the_mean_size": 8.5, "mean_absolute_difference_in_changes_between_members_as_percent_of_their_mean_size": 68.9}, "LDA against r²SCAN+rVV10": {"on_each_member's_sign": {"agree": 5, "disagree": 0}, "on_each_pair's_order": {"agree": 8, "disagree": 1, "too_close_to_tell": 1}, "mean_difference": 0.068, "mean_absolute_difference_as_percent_of_the_mean_size": 3.2, "mean_absolute_difference_in_changes_between_members_as_percent_of_their_mean_size": 40.6}, "r²SCAN against r²SCAN+rVV10": {"on_each_member's_sign": {"agree": 4, "disagree": 0}, "on_each_pair's_order": {"agree": 5, "disagree": 1}, "mean_difference": 0.445, "mean_absolute_difference_as_percent_of_the_mean_size": 8.6, "mean_absolute_difference_in_changes_between_members_as_percent_of_their_mean_size": 138.5}, "HSE06 against r²SCAN+rVV10": {"on_each_member's_sign": {"agree": 4, "disagree": 0}, "on_each_pair's_order": {"agree": 5, "disagree": 1}, "mean_difference": 0.72, "mean_absolute_difference_as_percent_of_the_mean_size": 13.9, "mean_absolute_difference_in_changes_between_members_as_percent_of_their_mean_size": 225.6}}}, {"quantity": "the tetragonal phase's mean static permittivity", "methods_and_checks": ["DFT, for one domain at 0 K, from structures that the learned potential PET-MAD proposed. Each functional has its own relaxations. Against measurements, the static permittivity of stress-free cells in r²SCAN+rVV10 had errors of −31 to +145% (8 values) in HfO2 and its alloys and −11 to +27% (6 values) in ZrO2 and its alloys."], "members": [{"member": "in quasi-random arrangement 1", "r²SCAN+rVV10": 39.3, "r²SCAN": 44.5, "PBEsol": 41.4, "LDA": 33.5, "HSE06": 43.3}, {"member": "in quasi-random arrangement 2", "r²SCAN+rVV10": 43.3, "r²SCAN": 50.0, "PBEsol": 46.5, "LDA": 37.7, "HSE06": 49.1}, {"member": "in quasi-random arrangement 3", "r²SCAN+rVV10": 39.3, "r²SCAN": 44.5, "PBEsol": 41.3, "LDA": 33.5, "HSE06": 43.3}, {"member": "filling adjacent cation planes in turn, normal to the polar phase's b axis", "r²SCAN+rVV10": 35.7, "r²SCAN": 40.1, "PBEsol": 37.1, "LDA": 30.7, "HSE06": 38.0}, {"member": "filling adjacent cation planes in turn, normal to the polar phase's c axis", "r²SCAN+rVV10": 38.3, "r²SCAN": 43.2, "PBEsol": 40.1, "LDA": 33.0, "HSE06": 41.2}], "agreement": {"margin": 0.4, "all methods": {"on_each_member's_sign": {"agree": 5, "disagree": 0}, "on_each_pair's_order": {"agree": 9, "disagree": 0, "too_close_to_tell": 1}}, "r²SCAN against r²SCAN+rVV10": {"on_each_member's_sign": {"agree": 5, "disagree": 0}, "on_each_pair's_order": {"agree": 9, "disagree": 0, "too_close_to_tell": 1}, "mean_difference": 5.28, "mean_absolute_difference_as_percent_of_the_mean_size": 13.5, "mean_absolute_difference_in_changes_between_members_as_percent_of_their_mean_size": 30.2}, "PBEsol against r²SCAN+rVV10": {"on_each_member's_sign": {"agree": 5, "disagree": 0}, "on_each_pair's_order": {"agree": 9, "disagree": 0, "too_close_to_tell": 1}, "mean_difference": 2.1, "mean_absolute_difference_as_percent_of_the_mean_size": 5.4, "mean_absolute_difference_in_changes_between_members_as_percent_of_their_mean_size": 24.1}, "LDA against r²SCAN+rVV10": {"on_each_member's_sign": {"agree": 5, "disagree": 0}, "on_each_pair's_order": {"agree": 9, "disagree": 0, "too_close_to_tell": 1}, "mean_difference": -5.5, "mean_absolute_difference_as_percent_of_the_mean_size": 14.0, "mean_absolute_difference_in_changes_between_members_as_percent_of_their_mean_size": 13.0}, "HSE06 against r²SCAN+rVV10": {"on_each_member's_sign": {"agree": 5, "disagree": 0}, "on_each_pair's_order": {"agree": 9, "disagree": 0, "too_close_to_tell": 1}, "mean_difference": 3.8, "mean_absolute_difference_as_percent_of_the_mean_size": 9.7, "mean_absolute_difference_in_changes_between_members_as_percent_of_their_mean_size": 50.0}}}, {"quantity": "the monoclinic phase's mean static permittivity", "methods_and_checks": ["DFT, for one domain at 0 K, from structures that the learned potential PET-MAD proposed. Each functional has its own relaxations. Against measurements, the static permittivity of stress-free cells in r²SCAN+rVV10 had errors of −31 to +145% (8 values) in HfO2 and its alloys and −11 to +27% (6 values) in ZrO2 and its alloys."], "members": [{"member": "in quasi-random arrangement 1", "r²SCAN+rVV10": 19.7, "r²SCAN": 20.3, "PBEsol": 20.5, "LDA": 19.4, "HSE06": 19.2}, {"member": "in quasi-random arrangement 2", "r²SCAN+rVV10": 19.8, "r²SCAN": 20.2, "PBEsol": 20.6, "LDA": 19.5, "HSE06": 19.5}, {"member": "in quasi-random arrangement 3", "r²SCAN+rVV10": 19.9, "r²SCAN": 20.5, "PBEsol": 20.8, "LDA": 19.7, "HSE06": 20.1}, {"member": "filling adjacent cation planes in turn, normal to the polar phase's b axis", "r²SCAN+rVV10": 19.3, "r²SCAN": 19.5, "PBEsol": 20.2, "LDA": 19.5, "HSE06": 18.8}, {"member": "filling adjacent cation planes in turn, normal to the polar phase's c axis", "r²SCAN+rVV10": 19.7, "r²SCAN": 20.2, "PBEsol": 20.6, "LDA": 19.4, "HSE06": 19.1}], "agreement": {"margin": 0.2, "all methods": {"on_each_member's_sign": {"agree": 5, "disagree": 0}, "on_each_pair's_order": {"agree": 0, "disagree": 0, "too_close_to_tell": 10}}, "r²SCAN against r²SCAN+rVV10": {"on_each_member's_sign": {"agree": 5, "disagree": 0}, "on_each_pair's_order": {"agree": 4, "disagree": 0, "too_close_to_tell": 6}, "mean_difference": 0.46, "mean_absolute_difference_as_percent_of_the_mean_size": 2.3, "mean_absolute_difference_in_changes_between_members_as_percent_of_their_mean_size": 76.9}, "PBEsol against r²SCAN+rVV10": {"on_each_member's_sign": {"agree": 5, "disagree": 0}, "on_each_pair's_order": {"agree": 4, "disagree": 0, "too_close_to_tell": 6}, "mean_difference": 0.86, "mean_absolute_difference_as_percent_of_the_mean_size": 4.4, "mean_absolute_difference_in_changes_between_members_as_percent_of_their_mean_size": 23.1}, "LDA against r²SCAN+rVV10": {"on_each_member's_sign": {"agree": 5, "disagree": 0}, "on_each_pair's_order": {"agree": 0, "disagree": 0, "too_close_to_tell": 10}, "mean_difference": -0.18, "mean_absolute_difference_as_percent_of_the_mean_size": 1.3, "mean_absolute_difference_in_changes_between_members_as_percent_of_their_mean_size": 84.6}, "HSE06 against r²SCAN+rVV10": {"on_each_member's_sign": {"agree": 5, "disagree": 0}, "on_each_pair's_order": {"agree": 4, "disagree": 0, "too_close_to_tell": 6}, "mean_difference": -0.34, "mean_absolute_difference_as_percent_of_the_mean_size": 2.1, "mean_absolute_difference_in_changes_between_members_as_percent_of_their_mean_size": 138.5}}}]}